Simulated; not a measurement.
{"formula": "Zr2TiIr9", "space_group": "P4/mmm", "property": "Bader charges", "method": {"name": "r²SCAN, with Bader's analysis of the density", "program": "our DFT code", "known_error": "In our tests on over 100 crystals, our DFT code's and VASP's mean charges of an element differed by 0.01 e in the median, and by about 0.3 e at most, in perchlorates, where our DFT code's match a calculation with all the electrons."}, "notes": ["Sites are numbered by element in the order of the structure's list, and are given only where an element's atoms differ by 0.05 e or more.", "A Bader charge is not an oxidation state: in a salt it's usually smaller, and in an alloy it also counts how the atoms share the space.", "Our own script averages the atoms' charges, and gives any maximum of the density on a bond between two like atoms of a non-metal or metalloid to those atoms.", "Electrons between the atoms, as in an electride, count as an atom's unless the density has a maximum there.", "The values leave out spin–orbit coupling."], "values": {"mean_charges_e": {"Zr": 1.85, "Ti": 1.64, "Ir": -0.59}, "charges_of_unlike_sites_e": {"Ir1": -0.49, "Ir2": -0.61, "Ir3": -0.64, "Ir4": -0.59}, "mean_basin_volumes_Å3": {"Zr": 10.8, "Ti": 8.4, "Ir": 16.8}}, "structure": {"cell": {"a": 3.923, "c": 11.754}, "sites": [["Zr", "2g", 0, 0, 0.3306], ["Ti", "1a", 0, 0, 0], ["Ir", "1c", 0.5, 0.5, 0], ["Ir", "2e", 0, 0.5, 0.5], ["Ir", "2h", 0.5, 0.5, 0.3308], ["Ir", "4i", 0, 0.5, 0.1593]], "relaxed_in": "r²SCAN", "starting_structure": "a calculated one from the Alexandria database"}, "ground_state": {"method": "r²SCAN", "program": "our DFT code", "energy_above_hull_meV_per_atom": 7, "magnetic_order": "none"}, "run_times": {"this_property": ["Our DFT code, r²SCAN single point with Bader charges (12 atoms, 486 k-points): 73 s on 4 vCPUs (Intel Xeon)."]}}